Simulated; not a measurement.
{"formula": "FeCO3", "space_group": "R-3c", "property": "the elastic constants, and the bulk, shear and Young's moduli", "method": {"name": "small strains, starting from the crystal as relaxed in vdW-DF-cx", "program": "VASP 6.6.1", "run_in": "vdW-DF-cx", "as_run": ["VASP strained the relaxed crystal, in vdW-DF-cx."], "in_general": "The cell is strained slightly along each independent direction, its atoms are relaxed, and the elastic constants are read from the stresses, in the ground state's own method and magnetic order. The moduli are Hill's means for a dense polycrystal at 0 K. They say how a perfect crystal gives at first, and nothing of when it yields or breaks. Our DFT code, VASP or ABINIT gives the forces and stresses, and our own scripts fit the constants to them. Outside our DFT code they also relax the atoms, and they correct VASP's stress for its cutoff."}, "notes": ["VASP strained the relaxed crystal, in vdW-DF-cx."], "structure": {"cell": {"a": 4.676, "c": 15.047}, "sites": [["Fe", "6b", 0, 0, 0], ["C", "6a", 0, 0, 0.25], ["O", "18e", 0.2773, 0, 0.25]], "relaxed_in": "vdW-DF-cx", "starting_structure": "a measured one from the Crystallography Open Database"}, "values": {"bulk_modulus_in_GPa": null, "shear_modulus_in_GPa": null, "Young's_modulus_in_GPa": null}, "notes_on_the_results": {"notes": ["Stiffness: no result. A strained cell's calculation didn't finish."]}, "run_times": {"this_calculation": ["The learned potential PET-OMat, finite-difference Hessian to precondition DFT's relaxation, 5 runs (20 atoms): 11 to 12 s each on 4 vCPUs (Intel Xeon), summing to 57 s.", "VASP, vdW-DF-cx relaxation in a fixed cell for the elastic constants, 3 runs (20 atoms, 960 k-points, spin-polarised, 3 steps): 1.8 to 2.8 h each on 32 vCPUs, summing to 6.5 h.", "VASP, vdW-DF-cx relaxation in a fixed cell for the elastic constants, unfinished (20 atoms, 960 k-points, spin-polarised): 5.0 h on 32 vCPUs (Intel Xeon).", "Together these used 368 vCPU-hours."]}}